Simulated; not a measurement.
{"formula": "ZnHfO3", "space_group": "R-3c", "property": "spin–orbit splittings at the band edges", "method": {"name": "r²SCAN with spin–orbit coupling", "program": "dft", "known_error": "In our tests on 11 semiconductors with no atom heavier than tellurium, r²SCAN's split-off energies were typically 5% under the measured ones (in Carrier and Wei, arXiv:cond-mat/0403409), while its gaps are usually too narrow, and its spin splittings have had only one test against measurement (Sakano et al., arXiv:1205.3005)."}, "notes": ["The bands, and so the gap, were made self-consistent with spin–orbit coupling, with no atom moved.", "The crystal has an inversion, which with time reversal keeps every level twofold, so no band's spins are split.", "Coordinates of k are in the reciprocal axes of the conventional cell.", "The remaining notes are on the crystal's structure and ground state.", "The gap in r²SCAN is typically 20 to 30% too narrow, by our tests."], "structure": {"cell": {"a": 5.321, "c": 14.444}, "sites": [["Zn", "6a", 0, 0, 0.25], ["Hf", "6b", 0, 0, 0], ["O", "18e", 0.3599, 0, 0.25]], "relaxed_in": "r²SCAN", "starting_structure": "a calculated one from the Open Quantum Materials Database"}, "values": {"r²SCAN_gap_without_the_coupling_eV": 4.12, "r²SCAN_gap_with_the_coupling_eV": 4.11, "valence_top_at": "near k = (0, 0.03, 0.35)", "conduction_bottom_at": "Γ", "valence_spin_splitting_meV": 0, "valence_spin_splitting_coefficient_α_eV_Å": 0, "conduction_spin_splitting_meV": 0, "conduction_spin_splitting_coefficient_α_eV_Å": 0}, "ground_state": {"method": "r²SCAN", "program": "dft", "energy_above_hull_meV_per_atom": 79, "magnetic_order": "none"}, "notes_on_the_results": {"notes": ["Without the coupling, neither edge is a threefold level that lies clear of the other bands, so no split-off energy is given."]}, "run_times": {"this_property": ["r²SCAN+SOC single point with band energies (10 atoms, 108 k-points, with a search for the band edges over many further k-points): 8 s on 16 vCPUs (AMD EPYC)."]}}